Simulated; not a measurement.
{"kind": "a ferroelectric domain wall's energy and its barrier to moving", "material": "CuBr", "phase": "wurtzite (P6₃mc), whose non-polar parent has flat hexagonal layers. That phase is assumed, and needn't be the stable one, nor switch in practice", "condition": "on its own relaxed lattice", "wall": "180° wall on (21-30), an IDB* with a kink every 2½ cells, whose step moves those kinks", "method": "Plane-wave PAW DFT at 0 K, with no applied field and no zero-point energy, in our DFT code, whose builds are named with the runs below. The main method is r²SCAN+rVV10, on whose forces the structures were relaxed. The periodic cell has 108 sites and two walls, and is 35 Å long. Its first two vectors are the single domain's, and its third was free. The two domains were joined at a plane and relaxed, from 3 starts. The learned potential PET-MAD then relaxed 15 shaken or shifted copies of one wall, and DFT tried 2 of the other forms that it found. In these soft halides the lower structures that such a search finds are mostly no single flat wall, as further rows reverse or cations leave their columns, though some are another form of one. So the wall was kept as the plain join relaxed, in every method. The step is a climbing elastic band of 9 images, on which one wall moves by 1.29 Å to its next like place, everywhere at once. PET-MAD relaxed 4 starting paths, and DFT 1 of them, with steps that the potential proposed. All that was done again in r²SCAN and PBEsol, each from its own relaxed crystal. The values in LDA and HSE06 are single points on the main method's structures, stretched to each one's own lattice, which tend to agree better than separate relaxations would. Our DFT code's energies are on a 3×2×1 k-mesh through Γ, where the relaxations had it shifted, at a cutoff of 450 eV (360 in HSE06). Its search for lower electronic states was on for each of those points, which were closed shells, without spin. A real wall moves far more easily, by small nuclei and with the help of heat.", "numerical_checks": "In a few early wurtzites and PbTiO₃, VASP's wall energies and barriers on the same structures lay within 3% of these. In 19 walls a search three times as wide changed no energy by over 0.1%, and lowered no barrier by over 3.4 mJ/m² (7%). In short cells of 17 wurtzites and PbTiO₃ the RPA's wall energies lay 3 to 14% over r²SCAN's, and its barriers within 9%. In AgI, CuI and CuBr its energies were 25 to 290% higher, and its barriers up to 41%. In nine fluorites its energies lay within 3%, but for the Pbca wall's, which were about 10 mJ/m² (35 to 71%) lower, and its barriers were up to 54% higher. In longer cells GaN's values moved by under 1%, and the energy and barrier of PbTiO₃'s 90° wall by 1.5 and 11%.", "series": ["Domain walls in CuBr, on its own relaxed lattice, changing the wall", "The 180° wall on (21-30), an IDB* with a kink every 2½ cells, whose step moves those kinks, in bulk CuBr that is strained across its polar axis, changing the biaxial strain", "The 180° wall on (21-30), an IDB* with a kink every 2½ cells, whose step moves those kinks, in crystals of the wurtzite family on their own lattices, changing the crystal"], "lab_check": "No measured barrier or binding energy was found, nor any directly measured wall energy, so those are unchecked. The main method met five of six marks on walls' structure and gap, which were set beforehand. At GaN's (10-10) wall one domain's Ga layers lie 7.5 pm along c from the other's N layers, against a measured 8 ± 1 (7% less), and the wall expands by 4.7 pm, against 0 ± 4, which is the miss (1.7% of the planes' spacing; Labat et al., doi:10.1021/acsnano.5b03857). That plane is lower than (11-20), as is seen. The gap there is unchanged within 0.4%, where luminescence suggests a fall of 0.55% (arXiv:1607.04036). That met its mark only barely, so small changes of a gap shouldn't be trusted. In GaN with 31% Sc, the steps between facing columns are 2% larger for the metals, and 15% smaller for N, than those imaged in a film that its authors modelled at that share (arXiv:2312.08645).", "doubts": ["Some of these results are doubtful; see the notes after them."], "wall_energy_mJ_per_m2": {"r²SCAN+rVV10": 10.7, "r²SCAN": 15.6, "PBEsol": 9.4, "LDA": 17.3, "HSE06": 73.4}, "lower_structures_that_aren't_counted": "The search, or a dip in a band, lowered the cell by 25 mJ/m² in r²SCAN+rVV10, 4 mJ/m² in r²SCAN and 17 mJ/m² in PBEsol, so the plain join is only metastable there.", "barrier_to_one_step_mJ_per_m2": {"r²SCAN+rVV10": 33.1, "r²SCAN": 32.0, "PBEsol": 37.7, "LDA": 46.4, "HSE06": 28.3}, "agreement": "The methods agree on the sign of the wall's energy, and span 87% of the largest value. The methods agree on the sign of the barrier, and span 39% of the largest value.", "frame": "The wall lies in the xy plane, with the domain A above it and B below, and a step moves it upwards, so that B grows. From the non-polar parent, A's cations are shifted against its anions towards +x, and B's towards −x, and at a 90° wall both towards +z as well. A row is a line of atoms along x.", "in_r²SCAN+rVV10": {"single_domain": {"lattice_Å": {"a": 3.951, "c": 6.55}, "change_of_polarisation_as_the_wall_passes_by_Berry_phases_µC_per_cm2": 60.5}, "expansion_across_the_wall_pm": -5, "offset_of_A's_cation_lattice_from_B's_along_x_and_y_pm": [197, -1], "rows_across_the_wall": {"columns": "element, height above the wall (Å), shift along x (Å) from the middle of its three anions in the basal plane and the two along c", "rows": ["Cu -8.2 -0.855", "Cu -7.3 -0.855", "Cu -6.9 -0.854", "Cu -6.0 -0.855", "Cu -5.6 -0.859", "Cu -4.7 -0.860", "Cu -4.3 -0.857", "Cu -3.4 -0.846", "Cu -3.0 -0.842", "Cu -2.2 -0.835", "Cu -1.7 -0.931", "Cu -0.9 -0.913", "Cu -0.4 -0.921", "Cu 0.4 0.921", "Cu 0.9 0.913", "Cu 1.7 0.931", "Cu 2.2 0.835", "Cu 3.0 0.842", "Cu 3.4 0.846", "Cu 4.3 0.857", "Cu 4.7 0.860", "Cu 5.6 0.858", "Cu 6.0 0.854", "Cu 6.9 0.854", "Cu 7.3 0.855", "Cu 8.2 0.855", "Cu 8.6 0.855"]}, "bonds_and_charges": {"about": "An ion's neighbours are the counter-ions within 1.27 times the mean of its three shortest bonds.", "in_a_domain": {"Cu": {"ions_by_number_of_neighbours": {"4": 2}, "shortest_mean_longest_bond_Å": [2.42, 2.432, 2.436], "least_and_most_Bader_charge": [0.53, 0.53]}, "Br": {"least_and_most_Bader_charge": [-0.53, -0.53]}}, "within_2.9_Å_of_the_wall": {"Cu": {"ions_by_number_of_neighbours": {"4": 8}, "shortest_mean_longest_bond_Å": [2.419, 2.448, 2.51], "least_and_most_Bader_charge": [0.51, 0.53]}, "Br": {"least_and_most_Bader_charge": [-0.53, -0.52]}}, "the_same_at_the_top_of_the_step": {"Cu": {"ions_by_number_of_neighbours": {"3": 1, "4": 8}, "shortest_mean_longest_bond_Å": [2.369, 2.442, 2.556], "least_and_most_Bader_charge": [0.5, 0.53]}, "Br": {"least_and_most_Bader_charge": [-0.54, -0.5]}}}, "step": {"wall's_area_in_the_cell_Å2": 68.5, "images'_energies_meV": [0, 25, 93, 142, 47, -27, 47, 143, 92, 25, 0], "share_of_the_step's_dipole_by_formal_charges": [0.0, 0.02, 0.09, 0.18, 0.34, 0.5, 0.66, 0.83, 0.91, 0.98, 1.0], "furthest_move": "Cu, by 1.96 Å", "order": "The cell's 2 moving rows go one after another."}}, "in_r²SCAN": {"lattice_Å": {"a": 3.982, "c": 6.58}, "change_of_polarisation_as_the_wall_passes_by_Berry_phases_µC_per_cm2": 59.3}, "in_PBEsol": {"lattice_Å": {"a": 3.936, "c": 6.495}, "change_of_polarisation_as_the_wall_passes_by_Berry_phases_µC_per_cm2": 60.4}, "band_edges": {"about": "On the k-mesh, with the potentials lined up in the middles of the domains.", "r²SCAN+rVV10": {"gap_of_a_single_domain_eV": 0.919, "gap_of_the_cell_with_walls_eV": 0.93, "shifts_of_its_valence_and_conduction_edges_eV": [-0.04, -0.03]}, "HSE06": {"gap_of_a_single_domain_eV": 2.196, "gap_of_the_cell_with_walls_eV": 2.187, "shifts_of_its_valence_and_conduction_edges_eV": [-0.04, -0.05]}}, "structure_in_r²SCAN+rVV10": {"about": "The atoms within 5.5 Å of the plane where the domains were joined, in Å.", "cell": [[6.55, 0.0, 0.0], [0.0, 10.454, 0.0], [-0.001, 3.704, 34.808]], "atoms": ["Cu -1.008 6.738 -4.724", "Br 3.123 6.722 -4.715", "Cu 2.268 8.960 -4.269", "Br -0.152 8.972 -4.276", "Cu -0.995 3.037 -3.436", "Br 3.134 2.973 -3.431", "Cu 2.287 5.201 -2.996", "Br -0.136 5.255 -2.995", "Cu -0.990 9.700 -2.101", "Br 3.133 9.704 -2.117", "Cu 2.241 1.487 -1.695", "Br -0.178 1.502 -1.727", "Cu -1.015 5.935 -0.810", "Br 3.109 5.992 -0.848", "Cu 2.253 8.239 -0.356", "Br -0.166 8.194 -0.395", "Cu 0.978 2.213 0.357", "Br 3.397 2.258 0.395", "Cu 4.246 4.518 0.804", "Br 0.122 4.461 0.844", "Cu 0.991 8.965 1.695", "Br 3.409 8.950 1.727", "Cu 4.222 0.752 2.101", "Br 0.098 0.748 2.117", "Cu 0.945 5.252 2.991", "Br 3.368 5.199 2.990", "Cu 4.227 7.416 3.437", "Br 0.098 7.479 3.432", "Cu 0.963 1.491 4.269", "Br 3.383 1.479 4.276", "Cu 4.240 3.714 4.718", "Br 0.109 3.731 4.709"]}, "notes_on_the_results": {"doubts": ["The values are those of the plain join, though the search found a lower structure in at least one functional.", "In r²SCAN+rVV10: The band passes a form that lies at least 27 meV below both its ends (16% of its height), which the values leave out.", "In PBEsol: The band passes a form that lies at least 37 meV below both its ends (19% of its height), which the values leave out.", "A barrier is its band's top over that join, and the images can step over a well. "]}, "run_times": ["r²SCAN+rVV10 relaxation of the unit cell in our DFT code, with starts or steps proposed by the learned potential PET-MAD, and its Berry phases (4 atoms): 62 s on 8 vCPUs (Intel Xeon).", "r²SCAN+rVV10 relaxations and elastic bands of a clean wall in our DFT code, with starts or steps proposed by the learned potential PET-MAD, 2 runs (108 atoms): 2,414 to 8,607 s each on 16 vCPUs (AMD EPYC, Intel Xeon).", "r²SCAN+rVV10 single points in our DFT code, with a search for lower electronic states (108 atoms): 646 s on 16 vCPUs (AMD EPYC).", "LDA relaxation of the unit cell in our DFT code, with starts or steps proposed by the learned potential PET-MAD, and its Berry phases (4 atoms): 103 s on 8 vCPUs (Intel Xeon).", "LDA single points in our DFT code, with a search for lower electronic states (108 atoms): 82 s on 16 vCPUs (AMD EPYC).", "HSE06 relaxation of the unit cell in our DFT code, with starts or steps proposed by the learned potential PET-MAD (4 atoms): 84 s on 8 vCPUs (Intel Xeon).", "HSE06 single points in our DFT code, with a search for lower electronic states (108 atoms): 62 s on one H100.", "r²SCAN relaxation of the unit cell in our DFT code, with starts or steps proposed by the learned potential PET-MAD, and its Berry phases (4 atoms): 36 s on 8 vCPUs (AMD EPYC).", "r²SCAN relaxations and elastic bands of a clean wall in our DFT code, with starts or steps proposed by the learned potential PET-MAD, 2 runs (108 atoms): 1,198 to 6,233 s each on 16 vCPUs (AMD EPYC, Intel Xeon).", "r²SCAN single points in our DFT code, with a search for lower electronic states (108 atoms): 632 s on 16 vCPUs (AMD EPYC).", "PBEsol relaxation of the unit cell in our DFT code, with starts or steps proposed by the learned potential PET-MAD, and its Berry phases (4 atoms): 64 s on 8 vCPUs (Intel Xeon).", "PBEsol relaxations and elastic bands of a clean wall in our DFT code, with starts or steps proposed by the learned potential PET-MAD, 2 runs (108 atoms): 1,145 to 6,937 s each on 16 vCPUs (Intel Xeon).", "PBEsol single points in our DFT code, with a search for lower electronic states (108 atoms): 140 s on 16 vCPUs (Intel Xeon 6975P-C)."]}